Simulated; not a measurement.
{"formula": "ZrB12", "space_group": "Fm-3m", "property": "surface energy and work function", "of": {"face": "(1 1 0)", "termination": "half a plane of ZrB2, with 5 B at 0.88 Å beneath it as cut"}, "method": {"name": "r²SCAN on a slab", "program": "dft"}, "notes": ["The cut leaves half of one plane on each side, and a face that ends in a whole plane can have very different values.", "The slab is bare and stoichiometric. A learned potential (PET-OMat) chose its cut and starting positions, from which r²SCAN relaxed it."], "caution": "Some of these results are doubtful; see the notes after them.", "structure": {"cell": {"a": 7.393}, "sites": [["Zr", "4a", 0, 0, 0], ["B", "48i", 0.5, 0.1696, 0.1696]], "relaxed_in": "r²SCAN", "starting_structure": "a measured one from the Crystallography Open Database", "slab": {"atoms": 104, "thickness_A": 10.5, "surface_cell": {"a": 5.23, "b": 14.79, "gamma": 90.0}}}, "values": {"surface_energy_J_per_m2": null, "work_function_eV": null}, "ground_state": {"method": "r²SCAN", "program": "dft", "energy_above_hull_meV_per_atom": 17, "magnetic_order": "none"}, "notes_on_the_results": {"notes": ["More than 3.5 Å below the face, neighbouring atoms move 0.5 Å against each other as the slab relaxes, so it may no longer be a piece of this crystal. So its figures are unreliable, and none is given as a value.", "The cut breaks 36.2 Zr–B (2.75 Å) and 25.9 B–B (1.68 to 1.77 Å) bonds per nm², for the two new faces together."], "on_the_method": {"known_error": "None applies, since it gives no value."}}, "run_times": {"this_property": ["The learned potential PET-OMat, screening and relaxations of candidate slabs, 3 runs (at most 112 atoms): from 1.9 min (1 face) to 3.5 min (7 faces) on 16 vCPUs, summing to 7.4 min.", "r²SCAN relaxation in a fixed cell, 4 runs (cell with vacuum): from 31 s (39 atoms, 49 k-points, 5 steps) to 17 min (104 atoms, 21 k-points, 13 steps) on 16 vCPUs (AMD EPYC), summing to 21 min.", "r²SCAN single point, 6 runs: from 21 s (39 atoms, 121 k-points, cell with vacuum) to 61 s (104 atoms, 44 k-points, cell with vacuum) on 16 vCPUs (AMD EPYC), summing to 3.8 min.", "r²SCAN single point, 2 runs (13 atoms): 25 s (1,936 k-points) and 1.9 min (2,200 k-points) on 4 vCPUs (AMD EPYC).", "Together these used 8.7 vCPU-hours.", "These runs were for 4 cuts of its faces together."]}}